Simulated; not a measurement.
{"material": "amorphous Ti₀.₉Nd₀.₁O₁.₉₅ on InGaAs₂", "family": "amorphous insulators on silicon, germanium and other cubic channels", "design": {"channel": "InGaAs2", "host": "Ti", "guest": "Nd", "share": 0.1, "nitrogen": 0}, "what": "one cell of amorphous Ti₀.₉Nd₀.₁O₁.₉₅", "formula": "Nd4Ti31O68", "method": "Quenched from the melt with the learned potential PET-MAD, which also gave the vibrations, and relaxed with its cell in r²SCAN (our DFT code). The gap with vibrations is from one snapshot, so its difference from the gap at rest is noisy. A gap is at Γ. It passes over one filled level for every 20 anions, and up to as many empty ones that are spread over fewer than ten atoms. The number of empty levels that are passed over is 1 in r²SCAN, 0 in HSE06, and in dielectric-dependent PBE0 0 at rest and 2 in the snapshot. So those four gaps may not all end on the same level. With no empty level passed over in each, and the same filled ones, the gaps would be 3.36, 4.57, 4.99 and 4.41 eV. Our DFT code is version 0.2.0, and VASP is version 6.6.1, in our patched build r10. PET-MAD gives forces in two ways, as the gradient of its energy and by a quicker direct prediction, which needn't agree with it. This cell was quenched with the gradient, and the glasses in the method's own check against measurements with the direct forces. The optical permittivity is from r²SCAN in VASP.", "check_against_measurements": {"summary": "This method failed its check, against internal photoemission from one group on 12 channels and photoemission from seven groups on silicon. Between channels, a change in the insulator's conduction edge over the channel's valence edge was 0.68 eV off (root mean square), where 0.5 was allowed and predicting no change gives 0.70. A change of insulator was 0.69 eV off for electrons, against 0.64, and 0.87 for holes, against 0.92. Without silica, both were about twice as far off as predicting no change. Against internal photoemission, the conduction edges of insulators other than silica lay 0.5 eV too low on silicon, on average, and 0.5 eV too high on germanium. Barriers for holes were 0.7 eV too high on average, and Al₂O₃'s and HfO₂'s on silicon 0.9 to 2.3 eV too high. Nine of the alloy channels weren't compared, SiGe among them. The channel's gap, which the barrier for electrons subtracts, is unchecked, as are the density, the permittivity and the bonds.", "properties": {}}, "known_limit": "Where our DFT code holds a lanthanide's 4f shell in the core, it uses pslibrary's PAW files with an added f projector. That projector was set by agreement with VASP, so a repeat in VASP isn't wholly independent.", "caveats": ["The learned potential treated Nd as La. DFT has Nd with its 4f shell in the core, so the edges leave out any 4f levels.", "By our own rule, a cell is partly crystallised if its cations' strongest Bragg peak is over half a perfect crystal's. Glassy ones have 0.15 to 0.4 of it, and some lie between.", "The hybrid's gaps of these glasses can miss those of real films by about 2 eV either way. Silica's is 9.9 eV against a measured 8.9 (Afanas'ev and Stesmans, 2000)."], "quench_ps": 13.8, "partly_crystallised": false, "density_g_cm3": 3.783, "optical_permittivity_zz": 4.674, "gap_ev": {"r2scan": 3.395, "hse06": 4.573, "dielectric_dependent_pbe0": 4.992, "dielectric_dependent_pbe0_with_vibrations": 4.718}, "cations": {"Nd": {"anions_around": 7.25, "median_bond_angstrom": 2.469}, "Ti": {"anions_around": 5.452, "median_bond_angstrom": 1.923}}, "largest_force_left_ev_angstrom": 0.039, "structure_from_learned_potential": {"lattice_angstrom": [[11.175, 0.0, 0.0], [0.0, 11.175, 0.0], [0.0, 0.0, 11.175]], "sites_fractional": [["O", 0.3113, 0.8612, 0.1546], ["O", 0.2743, 0.1832, 0.9625], ["O", 0.4703, 0.3447, 0.728], ["Ti", 0.0109, 0.2197, 0.166], ["O", 0.2474, 0.6596, 0.7858], ["O", 0.0994, 0.7606, 0.3042], ["Ti", 0.1255, 0.5718, 0.8472], ["O", 0.983, 0.5577, 0.9592], ["O", 0.8258, 0.8337, 0.793], ["Ti", 0.0715, 0.466, 0.0798], ["O", 0.492, 0.0352, 0.3781], ["O", 0.6215, 0.2366, 0.1195], ["O", 0.0294, 0.2015, 0.3252], ["Nd", 0.5434, 0.2333, 0.3274], ["O", 0.0612, 0.7414, 0.8649], ["Ti", 0.1293, 0.583, 0.3471], ["O", 0.9049, 0.2912, 0.6691], ["Ti", 0.9896, 0.4628, 0.5582], ["O", 0.9321, 0.8405, 0.5778], ["Ti", 0.7164, 0.1005, 0.1389], ["Ti", 0.5803, 0.4013, 0.0912], ["O", 0.0475, 0.241, 0.8724], ["Ti", 0.8997, 0.7253, 0.9131], ["O", 0.4975, 0.5962, 0.3704], ["O", 0.2145, 0.442, 0.3748], ["Ti", 0.7057, 0.5564, 0.7], ["O", 0.1065, 0.1316, 0.6517], ["O", 0.6289, 0.771, 0.2119], ["O", 0.5699, 0.6153, 0.8051], ["O", 0.7824, 0.1675, 0.8404], ["Ti", 0.2593, 0.7949, 0.2855], ["O", 0.7964, 0.6017, 0.8325], ["Ti", 0.024, 0.9822, 0.6478], ["O", 0.688, 0.7255, 0.6175], ["Ti", 0.7768, 0.8703, 0.6117], ["O", 0.0489, 0.4652, 0.7353], ["O", 0.4507, 0.7349, 0.6298], ["Ti", 0.2129, 0.8208, 0.81], ["Nd", 0.9364, 0.8811, 0.3626], ["O", 0.5922, 0.5276, 0.5692], ["Nd", 0.4039, 0.9872, 0.0259], ["Ti", 0.3572, 0.0149, 0.4621], ["Ti", 0.3162, 0.2797, 0.105], ["Ti", 0.5239, 0.0635, 0.7055], ["O", 0.2808, 0.8819, 0.4206], ["Ti", 0.7815, 0.1914, 0.6845], ["O", 0.747, 0.9121, 0.4559], ["O", 0.4344, 0.3498, 0.9928], ["Ti", 0.1068, 0.1784, 0.4685], ["Ti", 0.3884, 0.2759, 0.8484], ["Ti", 0.562, 0.3662, 0.596], ["Ti", 0.6155, 0.612, 0.2567], ["O", 0.0482, 0.55, 0.213], ["O", 0.5492, 0.5775, 0.0916], ["O", 0.4437, 0.3715, 0.4688], ["O", 0.7934, 0.9176, 0.2122], ["O", 0.2085, 0.9526, 0.9195], ["O", 0.6972, 0.0957, 0.3035], ["O", 0.0965, 0.3292, 0.5455], ["O", 0.8665, 0.1524, 0.1265], ["O", 0.1598, 0.324, 0.1429], ["O", 0.3902, 0.846, 0.836], ["O", 0.0862, 0.0924, 0.0883], ["O", 0.3763, 0.1557, 0.1753], ["O", 0.5435, 0.8237, 0.4198], ["O", 0.027, 0.0263, 0.4819], ["Ti", 0.5513, 0.6959, 0.5137], ["O", 0.61, 0.9243, 0.7219], ["O", 0.8331, 0.5273, 0.5846], ["O", 0.7381, 0.6211, 0.3678], ["O", 0.2598, 0.1439, 0.432], ["O", 0.4099, 0.3895, 0.2199], ["O", 0.5975, 0.787, 0.9489], ["O", 0.5809, 0.9725, 0.1517], ["O", 0.7189, 0.0018, 0.9877], ["O", 0.9479, 0.3577, 0.0818], ["O", 0.6832, 0.3316, 0.4722], ["O", 0.838, 0.0306, 0.6674], ["O", 0.4694, 0.1258, 0.8454], ["O", 0.6528, 0.4405, 0.2428], ["O", 0.8874, 0.8677, 0.997], ["Ti", 0.6442, 0.6229, 0.9592], ["Ti", 0.5224, 0.7809, 0.7754], ["O", 0.778, 0.6852, 0.0432], ["O", 0.6812, 0.4415, 0.9757], ["O", 0.6978, 0.3946, 0.7218], ["O", 0.9983, 0.0148, 0.8342], ["Ti", 0.8392, 0.9833, 0.867], ["O", 0.6153, 0.1771, 0.6285], ["Ti", 0.7179, 0.8498, 0.0786], ["Ti", 0.1001, 0.2864, 0.7217], ["Ti", 0.123, 0.0953, 0.9353], ["Nd", 0.8632, 0.3781, 0.8862], ["O", 0.2898, 0.6332, 0.3096], ["O", 0.1969, 0.4922, 0.9686], ["O", 0.3949, 0.0302, 0.6197], ["O", 0.2512, 0.3072, 0.7613], ["Ti", 0.7676, 0.4697, 0.4339], ["O", 0.9156, 0.4213, 0.4099], ["O", 0.0638, 0.5917, 0.4991], ["Ti", 0.6281, 0.9272, 0.3151], ["Ti", 0.3701, 0.4731, 0.3545], ["O", 0.1537, 0.8881, 0.6768]]}, "structure_after_r2scan": {"lattice_angstrom": [[11.44, 0.168, -0.299], [0.168, 10.932, 0.019], [-0.299, 0.019, 11.062]], "sites_fractional": [["O", 0.3072, 0.8675, 0.1669], ["O", 0.2739, 0.1838, 0.9609], ["O", 0.4733, 0.2936, 0.7198], ["Ti", 0.0104, 0.2169, 0.1646], ["O", 0.2466, 0.6495, 0.7896], ["O", 0.0945, 0.7732, 0.3136], ["Ti", 0.1268, 0.5689, 0.849], ["O", 0.9845, 0.5565, 0.9562], ["O", 0.8259, 0.831, 0.7917], ["Ti", 0.0718, 0.4655, 0.0837], ["O", 0.4934, 0.0385, 0.3761], ["O", 0.6198, 0.2385, 0.122], ["O", 0.0394, 0.2006, 0.3247], ["Nd", 0.5399, 0.2341, 0.32], ["O", 0.0651, 0.739, 0.8654], ["Ti", 0.1262, 0.5892, 0.3545], ["O", 0.9086, 0.2929, 0.6601], ["Ti", 0.9722, 0.4561, 0.5485], ["O", 0.9345, 0.8365, 0.5799], ["Ti", 0.7192, 0.1002, 0.1447], ["Ti", 0.5839, 0.4017, 0.0775], ["O", 0.0513, 0.2486, 0.8706], ["Ti", 0.9047, 0.7221, 0.9118], ["O", 0.4926, 0.5927, 0.3677], ["O", 0.2143, 0.4443, 0.3807], ["Ti", 0.7071, 0.5554, 0.6862], ["O", 0.1163, 0.1306, 0.6623], ["O", 0.6354, 0.7727, 0.2052], ["O", 0.5749, 0.6224, 0.8023], ["O", 0.7954, 0.1717, 0.838], ["Ti", 0.2513, 0.8037, 0.2951], ["O", 0.7959, 0.5942, 0.8274], ["Ti", 0.0256, 0.9855, 0.6539], ["O", 0.6868, 0.7239, 0.611], ["Ti", 0.7848, 0.8662, 0.6093], ["O", 0.0416, 0.4683, 0.7344], ["O", 0.4528, 0.7533, 0.6262], ["Ti", 0.2148, 0.8149, 0.8146], ["Nd", 0.9334, 0.8883, 0.3678], ["O", 0.5687, 0.5264, 0.5853], ["Nd", 0.3981, 0.987, 0.0324], ["Ti", 0.3667, 0.0197, 0.4651], ["Ti", 0.3139, 0.2885, 0.1043], ["Ti", 0.5274, 0.0832, 0.7167], ["O", 0.2891, 0.8844, 0.4333], ["Ti", 0.7851, 0.1978, 0.6785], ["O", 0.746, 0.9035, 0.4507], ["O", 0.4359, 0.3526, 0.9883], ["Ti", 0.1113, 0.1763, 0.4731], ["Ti", 0.3852, 0.2677, 0.8511], ["Ti", 0.563, 0.355, 0.5984], ["Ti", 0.6044, 0.6173, 0.2564], ["O", 0.0474, 0.5553, 0.2148], ["O", 0.5569, 0.5781, 0.0824], ["O", 0.4446, 0.3616, 0.466], ["O", 0.7948, 0.9198, 0.2108], ["O", 0.2094, 0.9499, 0.9231], ["O", 0.6954, 0.0959, 0.3084], ["O", 0.0937, 0.3302, 0.5449], ["O", 0.8659, 0.1544, 0.1436], ["O", 0.1611, 0.3202, 0.1462], ["O", 0.3863, 0.8396, 0.8468], ["O", 0.0817, 0.0896, 0.0822], ["O", 0.3798, 0.1607, 0.1746], ["O", 0.5427, 0.8188, 0.4066], ["O", 0.0216, 0.0317, 0.4874], ["Ti", 0.5453, 0.6966, 0.5135], ["O", 0.6039, 0.9338, 0.7345], ["O", 0.8192, 0.5182, 0.5723], ["O", 0.7231, 0.6191, 0.3739], ["O", 0.2602, 0.1446, 0.4359], ["O", 0.4035, 0.3972, 0.2181], ["O", 0.604, 0.7914, 0.9508], ["O", 0.5839, 0.9789, 0.1437], ["O", 0.7292, 0.0068, 0.9864], ["O", 0.9497, 0.3574, 0.0777], ["O", 0.6759, 0.3308, 0.471], ["O", 0.8381, 0.0291, 0.6641], ["O", 0.4667, 0.1127, 0.8661], ["O", 0.6568, 0.4406, 0.2453], ["O", 0.8968, 0.8669, 0.9963], ["Ti", 0.6534, 0.6222, 0.9529], ["Ti", 0.5188, 0.7914, 0.7797], ["O", 0.7882, 0.6847, 0.0385], ["O", 0.6872, 0.4346, 0.9709], ["O", 0.6997, 0.3838, 0.717], ["O", 0.9984, 0.0144, 0.8327], ["Ti", 0.8424, 0.9862, 0.867], ["O", 0.6272, 0.1703, 0.6192], ["Ti", 0.7248, 0.8496, 0.0732], ["Ti", 0.1047, 0.2942, 0.7217], ["Ti", 0.1232, 0.0961, 0.9322], ["Nd", 0.8708, 0.3818, 0.8769], ["O", 0.2834, 0.6398, 0.3237], ["O", 0.196, 0.491, 0.9815], ["O", 0.4035, 0.0414, 0.6253], ["O", 0.2514, 0.3286, 0.7677], ["Ti", 0.7561, 0.4534, 0.4015], ["O", 0.9059, 0.4065, 0.3985], ["O", 0.0448, 0.5879, 0.493], ["Ti", 0.6259, 0.9273, 0.3125], ["Ti", 0.3653, 0.4736, 0.3577], ["O", 0.1527, 0.884, 0.6781]]}, "run_times": ["r²SCAN and HSE06 on the channel's crystal in our DFT code (8 atoms): 279 s on 16 vCPUs (AMD EPYC).", "melt and quench of the insulator on the channel with PET-MAD, 10 runs (230 atoms): 731 to 1,534 s each on 16 vCPUs (AMD EPYC, Intel Xeon).", "r²SCAN relaxation of the stack in our DFT code, 10 runs (230 atoms): 352 to 694 s each on 16 vCPUs (Intel Xeon).", "melt, quench and vibrations of the glass with PET-MAD, on its energy's gradient, 6 runs (103 atoms): 3,393 to 3,507 s each on 4 vCPUs (AMD EPYC).", "r²SCAN relaxation of the glass in our DFT code, 6 runs (103 atoms): 175 to 406 s each on 16 vCPUs (AMD EPYC, Intel Xeon).", "levels of the glass in our DFT code, once with HSE06 and twice with dielectric-dependent PBE0, 6 runs (103 atoms): 270 to 417 s each on 16 vCPUs (AMD EPYC)."]}